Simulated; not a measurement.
{"formula": "LaAgOTe", "space_group": "P4/nmm", "property": "point defect", "of": {"defect": "Zr on La's site"}, "method": {"name": "DD-RSH-CAM supercell at one k-point, with the atoms held where r²SCAN left them after a search in PBEsol, and corrected for its size", "program": "VASP 6.6.1, with our DFT code for the band gap and the permittivities, and pydefect 0.10.1 for the correction", "known_error": "Seventeen donors' levels were 0.19 eV from measured ones on average, but the six deeper than 0.1 eV were 0.4 off and the worst 1.7."}, "notes": ["Charges from +1 to −1 were calculated, in a supercell of 48 atoms whose images lie 9.5 Å apart. There, at one mean-value k-point, away from Γ, VASP relaxed nine defect structures with PBEsol, and then, with r²SCAN, the best at each charge that the defect held. A relaxation stops, often at its first step in the second functional, once it is predicted to gain under 4 meV more in the first or 8 meV in the second, and that gain is counted. One that runs out of steps may have up to 50 meV left. The size correction (after Kumagai and Oba) uses a static permittivity of 17 to 21 by axis.", "Where Zr has a partly filled d or f shell, its levels are less sure, since its structures and spins come from semilocal functionals, and a hybrid too can misplace such a shell. Much of the conduction-band bottom lies on La, whose 4f levels r²SCAN misplaces, so the defect's levels are less sure than usual.", "Only the nearest neighbours are listed, so longer bonds may be left out.", "In our tests on nine oxides of Zn, Cd or main-group metals, DD-RSH-CAM's gap was always wider than the measured one, by 0.7 eV on average. So this gap may be too wide, and levels may lie nearer one edge or both than is given.", "The remaining notes are on the crystal's structure and ground state.", "r²SCAN puts Cu's and Ag's filled d levels too high, so such a compound's gap is typically 0.6 to 1.1 eV too narrow, and can close.", "With spin–orbit coupling a gap in r²SCAN is usually too narrow, so it needn't be nearer the real one than the gap without."], "caution": "Some of these results are doubtful; see the notes after them.", "structure": {"origin_choice": 2, "cell": {"a": 4.236, "c": 9.983}, "sites": [["Ag", "2a", 0.75, 0.25, 0], ["La", "2c", 0.25, 0.25, 0.3838], ["O", "2b", 0.75, 0.25, 0.5], ["Te", "2c", 0.25, 0.25, 0.802]], "relaxed_in": "r²SCAN", "starting_structure": "a calculated one, made by putting other elements into a structure from the Materials Project or the Crystallography Open Database and relaxing it with the learned potential PET-OMat"}, "values": {"host_band_gap_eV": 2.7, "stable_charges": [1, 0, -1], "transition_levels": [{"charges": "+1/0", "above_valence_band_eV": 1.62, "below_conduction_band_eV": 1.08}, {"charges": "0/-1", "above_valence_band_eV": 2.22, "below_conduction_band_eV": 0.47}]}, "ground_state": {"method": "r²SCAN", "program": "our DFT code", "energy_above_hull_meV_per_atom": 0, "magnetic_order": "none"}, "notes_on_the_results": {"notes": ["VASP then ran DD-RSH-CAM on four of the defect's structures and on the perfect cell, with the atoms held. Those are the states that were stable in r²SCAN or might become so, with any other spin that lay lowest in PBEsol but that neither of the two could hold, and the hybrid hasn't tested any other charge. The valence-band top is the perfect cell's highest level, moved by r²SCAN's step from its k-point to the true top, and the gap of 2.7 eV is DD-RSH-CAM's by our DFT code. These values leave out spin–orbit coupling, which narrows the ground state's gap by 0.23 eV. DD-RSH-CAM's share of exact exchange falls from 100% at short range to 13% at long range, which is the inverse of the crystal's electronic permittivity, and is half way between at 0.4 Å.", "As the Fermi level rises through the gap, the defect's charge goes from +1 to 0, then −1. (+1/0) lies 1.62 eV above the valence-band top and 1.08 eV below the conduction-band bottom. (0/−1) lies 2.22 eV above the valence-band top and 0.47 eV below the conduction-band bottom.", "Counting from the valence-band top, the study from r²SCAN's energies, in HSE06's gap of 2.4 eV, has (+1/0) at 1.36 eV; (0/−1) unsettled at 2.09 eV. That puts (+1/0) 1.03 eV below HSE06's conduction-band bottom. That study's energy at a charge of 0 isn't plain r²SCAN's, whose self-interaction tends to spread a carrier. The trapped electron's energy is taken from its orbital, as calculated in the same structure without that carrier. Not all of that study's levels are settled.", "At a charge of +1, it has 4 O at 2.09 Å, where La had 4 O at 2.41 Å, and lies 0.4 Å off the site. At a charge of 0, with one unpaired electron and 74% of the atoms' spin on one Zr, it has 4 O at 2.10 to 2.13 Å, where La had 4 O at 2.41 Å, and lies 0.5 Å off the site. At a charge of −1, it has 4 O at 2.08 to 2.15 Å, where La had 4 O at 2.41 Å, and lies 0.6 Å off the site.", "At a charge of +1, DD-RSH-CAM leaves a force of 0.7 eV/Å, net of any in the perfect cell, on an atom, so that state might gain up to some tenths of an eV by relaxing. With self-interaction taken out, the study in r²SCAN traps an electron 1.03 eV from the conduction-band bottom, at a charge of 0. Methods can differ by half an eV or more on such a carrier, even on one structure."]}, "run_times": {"this_property": ["Our DFT code, r²SCAN DFPT permittivity and Born charges with their ground state (8 atoms, 100 k-points, further k-points of its own for the field's response): 22 s on 16 vCPUs (AMD EPYC).", "Our DFT code, RPA@r²SCAN dielectric matrix at one q-point with its ground state (8 atoms, 4 k-points, 747 empty bands, 150 eV screening cutoff): 24 s on 16 vCPUs (Intel Xeon).", "Our DFT code, DD-RSH-CAM single point (8 atoms, 64 k-points): 52 s on 16 vCPUs (Intel Xeon).", "Our DFT code, DD-RSH-CAM's screened stand-in single point with band energies (8 atoms, 64 k-points, bands at 2 k-points): 88 s on 16 vCPUs (Intel Xeon).", "Our DFT code, r²SCAN single point (8 atoms, 64 k-points): 4 s on 4 vCPUs (AMD EPYC).", "Our DFT code, HSE06 single point with band energies (8 atoms, 64 k-points, bands at 2 k-points): 66 s on 16 vCPUs (Intel Xeon).", "Our DFT code, r²SCAN single point with band energies (8 atoms, 147 k-points, bands at 4 k-points): 6 s on 4 vCPUs (AMD EPYC).", "Our DFT code, r²SCAN DFPT Γ-point phonons, permittivity and Born charges with their ground state (8 atoms, 100 k-points, further k-points of its own for the field's response): 32 s on 16 vCPUs (AMD EPYC).", "pydefect, finite-size charge corrections, 18 runs: 2 to 5 s each on 4 vCPUs, summing to 58 s.", "Its runs, timed or not, include those on the perfect crystal, and the semilocal search for the defect's structures."]}}